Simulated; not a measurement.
{"formula": "BPSe4", "space_group": "I-4", "property": "elastic stiffness", "method": {"name": "r²SCAN, from the stresses under strains of about 1% with the atoms relaxed, at 0 K", "program": "dft", "known_error": "In our tests of r²SCAN on semiconductors and insulators without moments, the bulk modulus was typically 6% from the measured one (167 crystals), and the shear modulus 4%, mostly too high (57)."}, "notes": ["The constants are the independent ones, in Voigt's notation, with x along a and y in the plane of a and b.", "The first three moduli are a polycrystal's, as Hill's means of Reuss's and Voigt's bounds, and they give the sound speeds and the Debye temperature. The hydrostatic bulk modulus is a single crystal's, in the limit of zero pressure. The minimum conductivity is Cahill's estimate of what vibrations alone would carry in the same solid fully disordered, at high temperature, and isn't the crystal's.", "An elastically stable crystal can still have unstable vibrations.", "The remaining notes are on the crystal's structure and ground state.", "The gap in r²SCAN is typically 20 to 30% too narrow, by our tests."], "structure": {"cell": {"a": 5.707, "c": 8.546}, "sites": [["B", "2a", 0, 0, 0], ["P", "2c", 0, 0.5, 0.25], ["Se", "8g", 0.2113, 0.234, 0.1181]], "relaxed_in": "r²SCAN", "starting_structure": "a calculated one from the Open Quantum Materials Database"}, "values": {"bulk_modulus_GPa": 32.1, "shear_modulus_GPa": 22.9, "young_modulus_GPa": 55.5, "poisson_ratio": 0.21, "elastically_stable": true, "elastic_constants_GPa": {"C11": 62.7, "C12": -0.1, "C13": 29.0, "C33": 56.3, "C44": 36.3, "C66": 16.7, "C16": -0.6}, "density_g_per_cm3": 4.27, "hydrostatic_bulk_modulus_GPa": 31.2, "bulk_modulus_bounds_GPa": [31.2, 33.1], "shear_modulus_bounds_GPa": [19.7, 26.1], "universal_anisotropy_index": 1.7, "bulk_over_shear_modulus": 1.4, "young_moduli_along_x_y_z_GPa": [43.0, 43.0, 29.4], "linear_compressibilities_along_x_y_z_per_TPa": [14.8, 14.8, 2.5], "longitudinal_sound_speed_km_per_s": 3.83, "transverse_sound_speed_km_per_s": 2.32, "mean_sound_speed_km_per_s": 2.56, "debye_temperature_K": 267, "minimum_lattice_thermal_conductivity_W_per_m_K": 0.58}, "ground_state": {"method": "r²SCAN", "program": "dft", "energy_above_hull_meV_per_atom": 22, "magnetic_order": "none"}, "run_times": {"this_property": ["r²SCAN relaxation in a fixed cell for the elastic constants, 3 runs (6 atoms, 5×5×5 k-mesh): from 6 s (1 step) to 25 s (5 steps) on 4 vCPUs (AMD EPYC), summing to 54 s.", "r²SCAN relaxation in a fixed cell for the elastic constants, 2 runs (6 atoms, 5×5×5 k-mesh, 5 steps): 13 s each on 16 vCPUs (AMD EPYC).", "Together these used 11 vCPU-minutes."]}}